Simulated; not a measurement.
{"formula": "Mg2Pd2Bi", "space_group": "P4/mbm", "property": "relaxed structure and formation energy", "method": {"name": "r²SCAN", "program": "dft", "known_error": "On compounds other than oxides and halides in our tests, it missed measured formation enthalpies by 0.06 eV per atom and volumes by 1.6% on average. Its competing phases and elements may have used any of our builds. Put on one zero, their energies agreed within 0.13 meV per atom in nine of ten, but about one magnetic run in fifty ended in another state."}, "notes": ["A learned potential took the relaxation's first steps, and DFT finished it. No distortion of lower symmetry was looked for, except any that an order of spins or orbitals brings, so the crystal may be unstable against one.", "The values with spin–orbit coupling rest on a further run, with no atom moved. All the others leave it out. In our tests on four compounds of Pb, formation energies lay 0.12 eV per atom below measured enthalpies on average without the coupling, and 0.03 below with it.", "The hull is built from a list of measured and predicted phases of these elements, in the same method. Most of those were relaxed by a learned potential and then loosely by DFT, which in a few left the potential's cell as it was.", "In our tests the cohesive energies of 22 transition metals missed by 0.4 eV per atom on average, and a compound carries its elements' errors in proportion.", "Without spin–orbit coupling, which lowers free atoms of Tl, Pb, Bi and Po, the cohesive energy is too high.", "The formation energy is relative to hcp Mg, fcc Pd (ferromagnetic in r²SCAN, unlike the real metal; the moments lower that metal by about 10 meV per Pd atom) and rhombohedral Bi.", "Our list of phases has no other structure of this formula, so none was compared."], "values": {"formation_energy_eV_per_atom": -0.481, "energy_above_hull_meV_per_atom": 107, "cohesive_energy_eV_per_atom": 3.26, "band_gap_eV": 0.0, "states_at_fermi_level_per_eV_per_atom": null, "unenhanced_sommerfeld_coefficient_mJ_per_K2_per_mol_of_atoms": null, "density_g_per_cm3": 8.31, "volume_Å3_per_atom": 18.81, "magnetic_order": "none", "formation_energy_with_spin_orbit_eV_per_atom": -0.453, "band_gap_with_spin_orbit_eV": 0.0, "states_at_fermi_level_with_spin_orbit_per_eV_per_atom": null, "dimensions_of_bonding": 3, "is_polar": false, "nearest_neighbours_Å": {"Mg–Pd": 2.75, "Pd–Bi": 2.93}, "neighbours": {"Mg": "6 Pd (4 at 2.75 and 2 at 2.78 Å), 3 Mg (1 at 3.26 and 2 at 3.30 Å) and 4 Bi at 3.31 Å", "Pd": "6 Mg (4 at 2.75 and 2 at 2.78 Å), 2 Bi at 2.93 Å and 1 Pd at 2.94 Å", "Bi": "4 Pd at 2.93 Å, 2 Bi at 3.30 Å and 8 Mg at 3.31 Å"}, "lowest_mixture_of_other_formulas": [{"formula": "MgPdBi", "space_group": "F-43m", "share_of_atoms": 0.6, "formation_energy_eV_per_atom": -0.501, "structure_is_by_analogy": true}, {"formula": "MgPd", "space_group": "Pm-3m", "share_of_atoms": 0.4, "formation_energy_eV_per_atom": -0.717, "structure_is_from": "the Materials Project"}], "energy_above_that_mixture_meV_per_atom": 107}, "structure": {"cell": {"a": 7.554, "c": 3.296}, "sites": [["Mg", "4g", 0.1526, 0.6526, 0], ["Pd", "4h", 0.3622, 0.8622, 0.5], ["Bi", "2b", 0, 0, 0.5]], "relaxed_in": "r²SCAN", "before_relaxation": {"source": "a calculated one from the Alexandria database", "space_group": "P4/mbm", "cell": {"a": 7.614, "c": 3.334}, "sites": [["Mg", "4g", 0.153, 0.653, 0], ["Pd", "4h", 0.3625, 0.8625, 0.5], ["Bi", "2b", 0, 0, 0.5]]}}, "notes_on_the_results": {"notes": ["No lower state came from starting with parallel spins.", "No value is given for the states at the Fermi level or the Sommerfeld coefficient, since the k-mesh may be too coarse for them."]}, "run_times": {"relaxation_and_ground_state": ["The learned potential PET-MAD, first guess at the structure, which DFT may not use (10 atoms): 16 s on 4 vCPUs (AMD EPYC).", "r²SCAN single point, 5 runs (10 atoms): from 10 s (192 k-points, light settings) to 37 s (192 k-points, spin-polarised, light settings) on 4 vCPUs (Intel Xeon), summing to 97 s.", "r²SCAN relaxation (10 atoms, 192 k-points, 6 steps): 23 s on 4 vCPUs (Intel Xeon).", "r²SCAN relaxation (10 atoms, 450 k-points, 5 steps): 18 s on 16 vCPUs (Intel Xeon).", "r²SCAN single point with band energies (10 atoms, 224 k-points, bands at 138 k-points): 12 s on 16 vCPUs (Intel Xeon).", "r²SCAN single point with density of states (10 atoms, 108 k-points, 864-point k-mesh for the density of states): 47 s on 4 vCPUs (Intel Xeon).", "r²SCAN+SOC single point with density of states (10 atoms, 108 k-points, 864-point k-mesh for the density of states): 28 s on 16 vCPUs (Intel Xeon).", "Together these used 28 vCPU-minutes."]}}